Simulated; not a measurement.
{"title": "P (second layer) + Si (top layer) → P (top layer) + Si (second layer), on Si(001)-2×1", "sort": "direct exchange between the top two layers", "process": "epitaxy on Si from the vapour, or its doping, pretreatment or contamination", "equation": "P (second layer) + Si (top layer) → P (top layer) + Si (second layer)", "surface": "Si(001)-2×1: rows of dimers, eight to a cell. It is clean.", "series": [{"series": "direct exchange between the top two layers, as the dopant changes (crystal: Si; face: (001)-2×1; cover: none)", "what_changes": "the dopant", "here": "P"}, {"series": "direct exchange between the top two layers, as the crystal changes (dopant: P; face: (001)-2×1; cover: none)", "what_changes": "the crystal", "here": "Si"}, {"series": "direct exchange between the top two layers, as the strain changes (dopant: P; crystal: Si; face: (001)-2×1; cover: none)", "what_changes": "the strain", "here": "none"}, {"series": "direct exchange between the top two layers, as the top layers change (dopant: P; crystal: Si; face: (001)-2×1; cover: none)", "what_changes": "the top layers", "here": "the crystal's own"}], "method": {"slab": "The slab has 7 atomic layers, and was built at the bulk's r²SCAN+rVV10 lattice constants. Its lowest two layers are held, as is the underside's ending of H. The top's reconstruction and cover were chosen, and weren't tested against others. For this record DFT relaxed all but the 64 held atoms of the slab's 144 (Si₁₁₁PH₃₂), in a periodic cell of 15.37 by 15.37 Å at 90° (2.36 nm²) that is 22.5 Å high.", "dft": "Plane-wave PAW DFT in our DFT code, with a cutoff of 510 eV (around which the plane waves fade out), the single k-point (0.25, 0.25), Gaussian smearing of 0.02 eV and a dipole correction. Structures were converged on r²SCAN+rVV10's own forces, to 0.03 eV/Å unless a doubt says otherwise, by our optimiser, in which a learned potential only chooses the next point. Each energy is then a single point with a search for lower electronic states, magnetic ones included. The values in HSE06-D3(BJ), rev-vdW-DF2 and RPBE are such single points on r²SCAN+rVV10's structures, and not those methods' own minima or saddles. RPBE has no dispersion term, so can put a state that dispersion binds, as it does a large adsorbed molecule, far too high.", "search": "Paths were searched with the potential PET-MAD (PET-MAD-S 1.6, learned from r²SCAN without spin), with D3(BJ) added. It relaxed 32 chains of images to 2 given ends, and found 32 paths, repeats included. 5 of the lowest paths were then tried in DFT. The record gives one that runs downhill from the gas if there is one, and otherwise the lowest, preferring those without side reactions. Each saddle has a negative curvature in DFT, and was followed down on both sides. A lower path, or another reaction altogether, may exist.", "zero_point_terms": "They are harmonic, from the vibrations of 7 atoms at and around the reacting bonds, with all the others held. Each is for r²SCAN+rVV10's own states, and needn't suit a method whose value is between others. ", "warnings": "The optimiser's points go through the program's interface for dynamics, which can warn of a trajectory's energy whenever the search jumps to an unrelated structure. A real change of electronic state at a given structure shows against its single point, and is then listed as a doubt."}, "known_errors": ["This sort of step hasn't been checked against measurements. Where 17 of our saddles' energies from the gas were set against experiments, mostly for small molecules on silicon and metals, r²SCAN+rVV10 was off by 0.38 eV on average (70% of their mean size), and too low in 16. On the same structures the error was 0.30 eV (55%) in rev-vdW-DF2, 0.28 eV (51%) in RPBE.", "In 94 random steps of this kind, a second search with two to four times the tries found a path more than 0.1 eV lower, or one with no barrier, in 6, where barriers averaged 1.0 eV. Six slower ones hadn't ended, and neither search can find a mechanism that wasn't among its routes.", "On our structures, mostly of non-metals, VASP's single points repeated 133 of r²SCAN+rVV10's barriers to 0.008 eV on average (1% of their mean size), and 159 reaction energies to 0.012 eV (1%). A finer k-mesh moved such values by under 0.01 eV on average (under 1%), and by 0.17 eV at most.", "Energies are electronic ones, extrapolated to no smearing, with no zero-point, thermal or entropy terms and no spin–orbit coupling. They hold for this slab and coverage, and the slab's size wasn't varied for this case."], "doubts": ["Some of these results are doubtful; see the notes after them."], "reacting_bonds": {"site_and_mechanism": "the two bonded atoms swap places directly, with no adatom or vacancy to help"}, "outcome": "4 saddles were found on the path.", "values": [{"quantity": "barrier", "definition": "The energy of saddle 3 less that of the surface before the step. It's the path's largest rise from a minimum to a later saddle.", "eV": {"r²SCAN+rVV10": 1.43, "HSE06-D3(BJ)": 1.57, "rev-vdW-DF2": 1.32, "RPBE": 1.29}, "agreement": "The slab's 3 methods with dispersion span 0.25 eV, or 17% of r²SCAN+rVV10's value.", "zero_point_term_to_add_eV": {"r²SCAN+rVV10": -0.04}}, {"quantity": "reverse barrier", "definition": "The energy of saddle 3 less that of the path's end. It's the largest such rise on the way back from the path's end.", "eV": {"r²SCAN+rVV10": 2.09, "HSE06-D3(BJ)": 2.17, "rev-vdW-DF2": 1.69, "RPBE": 1.69}, "agreement": "The slab's 3 methods with dispersion span 0.48 eV, or 23% of r²SCAN+rVV10's value.", "zero_point_term_to_add_eV": {"r²SCAN+rVV10": -0.05}}, {"quantity": "reaction energy", "definition": "The energy of the path's end less that of the surface before the step. It's negative where the step releases energy. The product is the minimum in which this path ends, and may not be the lowest.", "eV": {"r²SCAN+rVV10": -0.66, "HSE06-D3(BJ)": -0.6}, "zero_point_term_to_add_eV": {"r²SCAN+rVV10": 0.01}}, {"quantity": "reaction energy to the lowest product found", "definition": "The same equation's energy, to the lowest product of a separate search over sites and conformers, which was built by rule and relaxed by DFT. No path to that product was calculated. This case's series take this value. In it P23 is bonded to Si12, Si11 and Si27; Si11 is bonded to P23, Si39, Si38 and Si7.", "eV": {"r²SCAN+rVV10": -0.77, "HSE06-D3(BJ)": -0.73, "rev-vdW-DF2": -0.59, "RPBE": -0.64}, "agreement": "The slab's 3 methods with dispersion agree on the sign, and span 0.18 eV, or 23% of r²SCAN+rVV10's value. RPBE, without dispersion, has the same sign as r²SCAN+rVV10."}], "rate_constants": {"about": "log₁₀ of rates in s⁻¹ over one saddle at one site, by harmonic transition-state theory. Each takes its method's energies, and r²SCAN+rVV10's quantum vibrations of the atoms that the zero-point terms cover, with those under 50 cm⁻¹ raised to that. The spread is that of the methods with dispersion. It isn't the whole error, since tunnelling, other paths, anharmonic motion and the other atoms' entropy are left out. None is given where a barrier is too low for the theory, or from a molecule that the method binds by under 3kT. They haven't been checked against measurements, and aren't rates of growth or etching.", "tables": [{"of": "From the surface before the step over saddle 3. ", "rates": [{"celsius": 400, "log10_per_second": {"r²SCAN+rVV10": 2.7, "HSE06-D3(BJ)": 1.7, "rev-vdW-DF2": 3.5, "RPBE": 3.7}, "spread_in_decades": 1.8}, {"celsius": 600, "log10_per_second": {"r²SCAN+rVV10": 5.2, "HSE06-D3(BJ)": 4.3, "rev-vdW-DF2": 5.8, "RPBE": 5.9}, "spread_in_decades": 1.5}, {"celsius": 800, "log10_per_second": {"r²SCAN+rVV10": 6.7, "HSE06-D3(BJ)": 6.0, "rev-vdW-DF2": 7.2, "RPBE": 7.3}, "spread_in_decades": 1.2}, {"celsius": 1000, "log10_per_second": {"r²SCAN+rVV10": 7.7, "HSE06-D3(BJ)": 7.2, "rev-vdW-DF2": 8.2, "RPBE": 8.3}, "spread_in_decades": 1.0}]}, {"of": "Backwards from the path's end over saddle 3. ", "rates": [{"celsius": 400, "log10_per_second": {"r²SCAN+rVV10": -1.9, "HSE06-D3(BJ)": -2.5, "rev-vdW-DF2": 1.1, "RPBE": 1.1}, "spread_in_decades": 3.6}, {"celsius": 600, "log10_per_second": {"r²SCAN+rVV10": 1.7, "HSE06-D3(BJ)": 1.2, "rev-vdW-DF2": 4.0, "RPBE": 4.0}, "spread_in_decades": 2.8}, {"celsius": 800, "log10_per_second": {"r²SCAN+rVV10": 3.9, "HSE06-D3(BJ)": 3.5, "rev-vdW-DF2": 5.8, "RPBE": 5.8}, "spread_in_decades": 2.3}, {"celsius": 1000, "log10_per_second": {"r²SCAN+rVV10": 5.4, "HSE06-D3(BJ)": 5.1, "rev-vdW-DF2": 7.0, "RPBE": 7.0}, "spread_in_decades": 1.9}]}]}, "notes": ["Where two minima follow each other on the path, the saddle between them wasn't located. They can differ in conformation or in bonding.", "HSE06-D3(BJ)'s values are less sure, since the program warned of the surface before the step, saddle 1, saddle 2, saddle 3, saddle 4 and the path's end (dispersion reference change, gap may close)."], "states": {"about": "All of these are r²SCAN+rVV10's, unless a key names another method. An atom's number is its place in the cell, and a bonded neighbour is any atom within about 1.3 times the sum of the covalent radii, which at a saddle can be a mere contact. Energies count from the surface before the step, with any arriving gas far away. An imaginary wavenumber is from DFT's curvature along a direction that the optimiser's model gave, so its size is a lower limit. Bader's charges are left out where their basins were doubtful, and on a slab with covalent bonds between like atoms, where their signs can mislead. Löwdin's are on another scale, and are too positive by the electrons that their orbitals miss, as their mean shows. Atoms' moments are Hirshfeld's. A slab's gap and edges are those of the whole thin slab at its k-points, surface states and underside included, so they aren't the material's own. Those points omit Γ, so they can overstate even the slab's gap, and serve only to compare states. The dipole is the whole cell's, and is positive where its positive end is on top.", "in_order": [{"state": "the surface before the step", "is": "a minimum", "energy_eV": 0.0, "bonded_neighbours_Å": {"P23": "Si11 2.28, Si39 2.31, Si38 2.36, Si7 2.40", "Si7": "Si8 2.37, Si19 2.41, P23 2.40"}, "loewdin_charges_e": {"P23": 0.03, "Si7": -0.08, "mean of all atoms": 0.04}, "moments_muB": {"cell": 1.0, "Si8": 0.21, "Si11": 0.15, "Si16": 0.11, "Si3": 0.11}, "gap_eV": {"r²SCAN+rVV10": 0.25, "HSE06-D3(BJ)": 0.4}, "band_edges_from_the_vacuum_eV": {"r²SCAN+rVV10": {"highest_filled": -5.0, "lowest_empty": -4.76}, "HSE06-D3(BJ)": {"highest_filled": -4.96, "lowest_empty": -4.56}}, "dipole_e_Å": -0.38}, {"state": "the path's start", "is": "a minimum", "energy_eV": 0.0}, {"state": "intermediate 1", "is": "a minimum", "energy_eV": 0.36}, {"state": "saddle 1", "is": "a saddle", "energy_eV": 1.03, "imaginary_wavenumber_per_cm": 148, "bonded_neighbours_Å": {"P23": "Si11 2.19, Si7 2.26, Si38 2.35", "Si7": "P23 2.26, Si8 2.37, Si19 2.37, Si39 2.51"}, "loewdin_charges_e": {"P23": -0.03, "Si7": 0.22, "mean of all atoms": 0.04}, "moments_muB": {"cell": 1.0, "Si12": 0.36, "P23": 0.15, "Si39": 0.12}, "gap_eV": {"r²SCAN+rVV10": 0.27, "HSE06-D3(BJ)": 0.59}, "dipole_e_Å": -0.4, "other_bonds_since_the_reactants": "Si7–Si39 formed, and P23–Si39 parted"}, {"state": "intermediate 2", "is": "a minimum", "energy_eV": 0.44, "other_bonds_since_the_reactants": "Si7–Si39 formed, and P23–Si39 parted"}, {"state": "saddle 2", "is": "a saddle", "energy_eV": 1.33, "imaginary_wavenumber_per_cm": 91, "bonded_neighbours_Å": {"P23": "Si11 2.15, Si7 2.24", "Si7": "P23 2.24, Si39 2.39, Si19 2.47, Si38 2.54, Si8 2.85"}, "loewdin_charges_e": {"P23": -0.14, "Si7": 0.18, "mean of all atoms": 0.04}, "moments_muB": {"cell": 1.0, "Si12": 0.43, "Si8": 0.11}, "gap_eV": {"r²SCAN+rVV10": 0.48, "HSE06-D3(BJ)": 0.75}, "dipole_e_Å": -0.27, "other_bonds_since_the_reactants": "Si7–Si38 and Si7–Si39 formed, and P23–Si38 and P23–Si39 parted"}, {"state": "intermediate 3", "is": "a minimum", "energy_eV": 1.31, "other_bonds_since_the_reactants": "Si7–Si38 and Si7–Si39 formed, and Si7–Si8, P23–Si38 and P23–Si39 parted"}, {"state": "saddle 3", "is": "a saddle", "energy_eV": 1.43, "imaginary_wavenumber_per_cm": 74, "bonded_neighbours_Å": {"P23": "Si11 2.20, Si7 2.24", "Si7": "P23 2.24, Si39 2.41, Si38 2.43, Si19 2.55"}, "loewdin_charges_e": {"P23": -0.1, "Si7": 0.18, "mean of all atoms": 0.04}, "moments_muB": {"cell": 1.0, "P23": 0.52, "Si12": 0.19}, "gap_eV": {"r²SCAN+rVV10": 0.43, "HSE06-D3(BJ)": 0.71}, "dipole_e_Å": -0.3, "other_bonds_since_the_reactants": "Si7–Si38 and Si7–Si39 formed, and Si7–Si8, P23–Si38 and P23–Si39 parted"}, {"state": "intermediate 4", "is": "a minimum", "energy_eV": 1.01, "other_bonds_since_the_reactants": "Si7–Si38, Si7–Si39 and Si8–P23 formed, and P23–Si38 and P23–Si39 parted"}, {"state": "saddle 4", "is": "a saddle", "energy_eV": 1.3, "imaginary_wavenumber_per_cm": 114, "bonded_neighbours_Å": {"P23": "Si7 2.24, Si11 2.33, Si8 2.36", "Si7": "P23 2.24, Si39 2.34, Si38 2.41, Si11 2.51, Si8 2.80"}, "loewdin_charges_e": {"P23": -0.05, "Si7": 0.16, "mean of all atoms": 0.04}, "moments_muB": {"cell": 1.0, "Si12": 0.43}, "gap_eV": {"HSE06-D3(BJ)": 0.71}, "dipole_e_Å": -0.26, "other_bonds_since_the_reactants": "Si7–Si11, Si7–Si38, Si7–Si39 and Si8–P23 formed, and Si7–Si19, P23–Si38 and P23–Si39 parted"}, {"state": "the path's end", "is": "a minimum", "energy_eV": -0.66, "bonded_neighbours_Å": {"P23": "Si19 2.30, Si7 2.31, Si8 2.31", "Si7": "P23 2.31, Si39 2.34, Si11 2.35, Si38 2.39"}, "loewdin_charges_e": {"P23": -0.15, "Si7": 0.15, "mean of all atoms": 0.04}, "moments_muB": {"cell": 1.0, "Si8": 0.54, "Si11": 0.46, "Si12": -0.42}, "gap_eV": {"r²SCAN+rVV10": 0.51, "HSE06-D3(BJ)": 0.84}, "dipole_e_Å": -0.3, "other_bonds_since_the_reactants": "Si7–Si11, Si7–Si38, Si7–Si39, Si8–P23 and Si19–P23 formed, and Si7–Si8, Si7–Si19, Si11–P23, P23–Si38 and P23–Si39 parted"}]}, "structures": {"about": "Positions in Å of the reacting groups and the atoms that hold them, with the vacuum along +z. The slab is periodic in its plane, so two bonded atoms may be printed a cell apart. The minima and saddles are r²SCAN+rVV10's.", "the path's start": "Si7 8.30 3.94 15.20; Si8 10.57 3.83 14.53; Si11 8.68 7.72 14.40; Si19 7.79 2.05 13.79; P23 7.85 5.73 13.67; Si38 5.79 5.78 12.51; Si39 9.65 5.74 12.23", "saddle 1": "Si7 8.85 4.14 14.17; Si8 10.92 3.89 15.30; Si11 8.51 7.80 14.68; Si19 7.79 2.09 13.68; P23 7.48 5.94 14.12; Si38 5.72 5.84 12.57; Si39 9.73 5.55 12.28", "saddle 2": "Si7 7.91 4.82 13.81; Si8 10.47 3.97 14.74; Si11 8.41 7.80 14.88; Si19 7.69 2.35 13.67; P23 6.95 6.26 15.22; Si38 5.85 5.67 12.59; Si39 9.64 5.64 12.38", "saddle 3": "Si7 7.76 4.93 13.77; Si8 10.59 3.95 14.90; Si11 8.61 7.67 14.78; Si19 7.71 2.39 13.68; P23 7.61 5.96 15.76; Si38 5.79 5.65 12.53; Si39 9.62 5.66 12.42", "saddle 4": "Si7 7.90 5.33 13.65; Si8 10.33 4.31 14.60; Si11 8.75 7.42 14.75; Si19 7.67 2.15 13.75; P23 8.57 5.34 15.79; Si38 5.78 5.68 12.55; Si39 9.74 5.70 12.26", "the path's end": "Si7 7.84 5.67 13.74; Si8 10.65 3.81 14.84; Si11 8.40 7.66 14.85; Si19 7.83 2.03 13.74; P23 8.35 3.84 15.06; Si38 5.77 5.75 12.55; Si39 9.61 5.75 12.23"}, "notes_on_the_results": {"doubts": ["In at least one state a bare dimer is flat, with opposed spins, where the clean face's are buckled. ", "The program warned of the lowest product in HSE06-D3(BJ) (dispersion reference change).", "The program warned of the electronic state or energy of saddle 1 (unconfirmed state).", "The program warned of the electronic state or energy of saddle 2 (unconfirmed state).", "The program warned of the electronic state or energy of intermediate 3 (unconfirmed state).", "The program warned of the electronic state or energy of saddle 3 (unconfirmed state).", "The program warned of the electronic state or energy of intermediate 4 (unconfirmed state).", "The program warned of the electronic state or energy of saddle 4 (unconfirmed state).", "The single point of the path's end has a force of 0.12 eV/Å, where the run that made its structure had 0.01."]}, "run_times": ["r²SCAN+rVV10 relaxation in our DFT code, with the learned potential PET-MAD choosing the steps, 6 runs (144 atoms): 171 to 452 s each on 16 vCPUs (AMD EPYC).", "r²SCAN+rVV10 single point in our DFT code, with a search for lower electronic states, 16 runs (144 atoms): 96 to 1,136 s each on 16 vCPUs (AMD EPYC, Intel Xeon).", "search for the step's paths with the learned potential PET-MAD and D3(BJ) (144 atoms): 4,145 s on 16 vCPUs (Intel Xeon).", "r²SCAN+rVV10 search for saddles and their ends in our DFT code, with the learned potential PET-MAD choosing the steps (144 atoms): 41,446 s on 16 vCPUs (AMD EPYC).", "rev-vdW-DF2 single point in our DFT code, with a search for lower electronic states, 2 runs (144 atoms): 123 to 352 s each on 16 vCPUs (AMD EPYC).", "RPBE single point in our DFT code, with a search for lower electronic states, 2 runs (144 atoms): 81 to 270 s each on 16 vCPUs (AMD EPYC).", "HSE06-D3(BJ) single point in our DFT code, with a search for lower electronic states, 2 runs (144 atoms): 20 to 26 s each on one H200.", "rev-vdW-DF2 single points on 5 structures in our DFT code, with a search for lower electronic states (144 atoms): 898 s on 16 vCPUs (AMD EPYC).", "RPBE single points on 5 structures in our DFT code, with a search for lower electronic states (144 atoms): 768 s on 16 vCPUs (Intel Xeon).", "HSE06-D3(BJ) single points on 5 structures in our DFT code, with a search for lower electronic states (144 atoms): 110 s on one H200.", "r²SCAN+rVV10 force constants by finite differences in our DFT code, 6 runs (144 atoms): 1,199 to 1,812 s each on 16 vCPUs (AMD EPYC)."]}